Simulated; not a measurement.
{"formula": "DyCo6Ge6", "space_group": "P6/mmm", "property": "Raman spectrum", "method": {"name": "harmonic modes at Γ, from force constants by displacements in r²SCAN", "program": "Our DFT code, with our own scripts for the modes and their symmetries", "known_error": "In our tests on 8 metals, half of 23 measured Raman lines were met within 2.1%, but three were 13 to 15% off; none of those crystals had an imaginary mode at Γ."}, "notes": ["Only a few kinds of bond are examined in naming a mode's motion, so it may also stretch others.", "The lines' areas aren't calculated.", "The magnetic order has less symmetry than the atoms, and the modes are averaged over its domains, so any splitting that it causes is left out.", "Scattering by magnons is left out.", "The k-points can move a metal's low modes far: in our tests a denser mesh raised one by half in one metal, and made a large imaginary one real in another.", "Our tests of these vibrations against measurement had no crystal with a partly filled 4f shell in the core.", "The remaining notes are on the crystal's structure and ground state.", "Dy is calculated as trivalent, with its 4f electrons held in the core, so their moment and levels are left out. Its PAW file is pslibrary's, regenerated with an added f projector that was set by agreement with VASP.", "r²SCAN puts the magnetic metals Cr, Fe and Co too low in energy beside many of their compounds, so one that has been made can seem unstable, most of all where that element is among its competing phases.", "r²SCAN can give a metal moments that are too large, or that the real one lacks, and can choose the wrong order."], "caution": "Some of these results are doubtful; see the notes after them.", "values": {"lines_allowed_by_symmetry": 8, "strongest_line_cm-1": null, "strongest_line_percent_of_area": null, "strongest_line_efficiency_1e-9_per_cm_per_sr": null, "total_efficiency_1e-9_per_cm_per_sr": null, "lines": [{"frequency_cm-1": 112, "symmetry": "E1g", "kinetic_energy_and_motion": "Ge 72%, Co 28%"}, {"frequency_cm-1": 121, "symmetry": "E2g", "kinetic_energy_and_motion": "Co 55%, Ge 45%"}, {"frequency_cm-1": 137, "symmetry": "E1g", "kinetic_energy_and_motion": "Co 72%, Ge 28%; stretches Co–Ge"}, {"frequency_cm-1": 188, "symmetry": "E2g", "kinetic_energy_and_motion": "Ge 96%"}, {"frequency_cm-1": 221, "symmetry": "A1g", "kinetic_energy_and_motion": "Co 98%; stretches Co–Ge"}, {"frequency_cm-1": 230, "symmetry": "E2g", "kinetic_energy_and_motion": "Ge 59%, Co 41%; stretches Co–Ge"}, {"frequency_cm-1": 266, "symmetry": "E1g", "kinetic_energy_and_motion": "Co 100%"}, {"frequency_cm-1": 328, "symmetry": "A1g", "kinetic_energy_and_motion": "Ge 98%; stretches Ge–Ge"}], "optical_modes_by_where_symmetry_allows_them": {"Raman": "2A1g + 3E1g + 3E2g", "infrared": "4A2u + 5E1u", "neither Raman nor infrared": "3B1g + B1u + B2g + B2u + E2u"}}, "structure": {"cell": {"a": 5.067, "c": 7.781}, "sites": [["Dy", "1a", 0, 0, 0], ["Co", "6i", 0.5, 0, 0.2511], ["Ge", "2c", "1/3", "2/3", 0], ["Ge", "2d", "1/3", "2/3", 0.5], ["Ge", "2e", 0, 0, 0.3454]], "relaxed_in": "r²SCAN", "starting_structure": "a calculated one from the Materials Project"}, "ground_state": {"method": "r²SCAN", "program": "our DFT code", "energy_above_hull_meV_per_atom": 78, "magnetic_order_without_4f_moments": "antiferromagnetic"}, "notes_on_the_results": {"notes": ["In r²SCAN the crystal has no gap, so any laser would be in resonance.", "An imaginary frequency means that in r²SCAN the crystal would distort along that vibration. Moving the atoms along the vibration at 90i cm⁻¹ would lower the space group to P-31m.", "An imaginary mode, B2g at 90i cm⁻¹, isn't Raman-active, and so isn't among the lines.", "Its harmonic spectrum, by frozen waves, has a mode of 90i cm⁻¹ at Γ, so the crystal may distort at 0 K, and all of this is for the undistorted structure. r²SCAN can invent an imaginary mode in a magnetic metal: in our test it gave a stable ferromagnet (hcp Co) a large one, in two programs.", "The remaining notes are on the crystal's structure and ground state.", "Another structure of this formula, one built by analogy with a form of DyFe₆Ge₆, in space group Cmc2_1, lies 5 meV per atom below the crystal."]}, "run_times": {"this_property": ["Our DFT code, r²SCAN finite-difference Γ-point phonons with their ground state (13 atoms, 600 k-points, spin-polarised): 1.9 h on 16 vCPUs (Intel Xeon)."]}}